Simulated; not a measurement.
{"formula": "NaPt2Ga2", "space_group": "P4/mbm", "property": "electric field gradients and quadrupole couplings", "method": {"name": "r²SCAN", "program": "dft", "known_error": "These runs use's own PAW data, which differ from the ground state's."}, "notes": ["The gradients are for atoms at rest. Vzz is the tensor's principal value of largest size. A coupling is the size of eQVzz/h, for the isotope's tabulated quadrupole moment Q (Stone, IAEA, INDC(NDS)-0833, 2021).", "Spin–orbit coupling is left out, which can move the gradients at and beside Pt. In our tests it moved some heavy elements' by next to nothing, and Bi's in Bi₂Se₃ by over half.", "We haven't compared a gradient at Pt with measurement, so the known error doesn't cover it."], "caution": "Some of these results are doubtful; see the notes after them.", "values": {"sites": {"Na": {"Vzz_1e21_V_per_m2": 1.98, "asymmetry": 0.0, "isotope": "23Na", "quadrupole_coupling_size_MHz": 4.99, "highest_NQR_line_MHz": 2.49}, "Pt": {"Vzz_1e21_V_per_m2": -22.7, "asymmetry": 0.41, "Vzz_axis": "along c (towards a neighbouring Pt)"}, "Ga": {"Vzz_1e21_V_per_m2": -3.75, "asymmetry": 0.04, "isotope": "69Ga", "quadrupole_coupling_size_MHz": 15.5, "highest_NQR_line_MHz": 7.75}}}, "structure": {"cell": {"a": 7.634, "c": 2.768}, "sites": [["Na", "2a", 0, 0, 0], ["Pt", "4h", 0.1658, 0.6658, 0.5], ["Ga", "4g", 0.3684, 0.8684, 0]], "relaxed_in": "r²SCAN", "starting_structure": "a calculated one from the Alexandria database"}, "ground_state": {"method": "r²SCAN", "program": "dft", "energy_above_hull_meV_per_atom": 0, "magnetic_order": "none"}, "notes_on_the_results": {"notes": ["By Löwdin's projections in the DFT code, Pt's d orbitals hold 9.08 electrons, and dxy + dx²−y² − (dxz + dyz)/2 − dz² is +0.15, with z along the axis of Vzz. These counts move charge from anions to cations, so they compare only between sites with like neighbours, and to about 0.03 electron. A positive imbalance makes Vzz more positive, but uneven p orbitals, which aren't counted, often outweigh it.", "The gradient at Pt is what is left of large parts that cancel.", "At Na and Ga, a coarser mesh of k-points may change the gradient by up to a quarter, or by 0.04 × 10²¹ V/m² where it is small."]}, "run_times": {"this_property": ["r²SCAN single point with electric field gradients (10 atoms, 2,430 k-points): 2.2 min on 4 vCPUs (Intel Xeon).", "r²SCAN single point with electric field gradients on a coarser k-mesh as a check (10 atoms, 1,176 k-points): 19 s on 4 vCPUs (Intel Xeon).", "r²SCAN single point (10 atoms, 550 k-points): 13 s on 4 vCPUs (AMD EPYC).", "Together these used 11 vCPU-minutes."]}}